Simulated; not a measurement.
{"series": "Displacing Si, bonded to 4 Ge, in SiGe (zinc blende structure)", "what_changes": "the kick's direction (indexed in cubic axes)", "about": "These values are gathered from the members' own records, and the series may have further members that aren't given here. A pair of members is compared in the methods that have both. The methods disagree on it if two put it in opposite orders, each by more than any stated margin, and it's otherwise too close to tell if one is within that margin. Signs are counted likewise. A percentage is null where the mean size is within the margin. Agreement between methods doesn't show that they're right.", "quantities": [{"quantity": "the threshold displacement energy for any lasting damage, in eV", "methods_and_checks": ["Molecular dynamics in r²SCAN, in VASP, from rest, in cells of about 140 to 200 atoms. The damage may be among any of the crystal's elements, and not only the struck one. In tetrahedral semiconductors this method passed its check against measurements. It sets r²SCAN's least threshold for a vacancy and an interstitial, over 10 to 16 directions, against one study's least threshold for each atom, as measured by irradiation with electrons: Si in Si, 10.4 against 12.9 eV (−19%, Loferski and Rappaport, Phys. Rev. 111, 432 (1958)); Ge in Ge, 9.52 against 14.5 eV (−34%, Loferski and Rappaport, Phys. Rev. 111, 432 (1958)); C in diamond, 31.1 against 35 eV (−11%, Phys. Rev. B 14, 3690 (1976)); C in SiC (3C), 18 against 21 eV (−14%, Limoge, C. R. Physique 9, 370 (2008)); As in GaAs, 10.4 against 10 eV (+4%, Barry et al., IEEE Trans. Nucl. Sci. 37, 1726 (1990)); P in InP, 10.4 against 8 eV (+30%, Massarani and Bourgoin, Phys. Rev. B 34, 2470 (1986)); Ga in GaN, 23.7 against 19 eV (+25%, IEEE Trans. Nucl. Sci. (2002)). The median error is 19%, against a pass mark of 25%. Of the 13 pairs whose measured values differ by a factor of 1.5 or more, 11 are in the right order, against a mark of 80%, and the error in their log ratios is 32% of those ratios' size, against a mark of 50%. Our rule for an empty site was changed after InP's first results had been seen. That is 7 of the 14 atoms that were planned, and the rest were left out for their cost and their little use in chips. Indium in InP wasn't among them, as its two measurements disagree (3 to 4 eV, and 6.7), but our 10.4 eV is at least 55% over both, and with 6.7 the pairs' order would just miss its mark. Our damage may be among any element and has to last only a picosecond or less, whereas a measurement is put down to one element, and sees only defects that last far longer."], "members": [{"member": "about 3° off [1 0 0], 53° from pointing at a bonded neighbour", "note": "This ordered crystal stands in for the alloy in chips, which is random.", "r²SCAN": 18.0}, {"member": "about 3° off [1 1 1], 3° from pointing at a bonded neighbour", "note": "This ordered crystal stands in for the alloy in chips, which is random.", "r²SCAN": 15.0}, {"member": "about 3° off [−1 −1 −1], 68° from pointing at a bonded neighbour", "note": "This ordered crystal stands in for the alloy in chips, which is random.", "r²SCAN": 9.52}, {"member": "about 3° off [1 1 0], 38° from pointing at a bonded neighbour", "note": "This ordered crystal stands in for the alloy in chips, which is random.", "r²SCAN": 19.7}, {"member": "random direction 1, along [−1 1 0.2], 43° from pointing at a bonded neighbour", "note": "This ordered crystal stands in for the alloy in chips, which is random.", "r²SCAN": 11.4}, {"member": "random direction 2, along [−1 0.15 0.55], 46° from pointing at a bonded neighbour", "note": "This ordered crystal stands in for the alloy in chips, which is random. At 61.6 eV the interstitial went so far that it ends nearer a periodic image of its vacancy than the vacancy itself. The damage at 29.7 eV lies in a narrow window, since the next stronger kick that was tried, 35.7 eV, left none. ", "r²SCAN": 28.4}, {"member": "random direction 3, along [−1 −0.72 0.65], 11° from pointing at a bonded neighbour", "note": "This ordered crystal stands in for the alloy in chips, which is random.", "r²SCAN": 19.7}, {"member": "random direction 4, along [0.34 0.92 −1], 49° from pointing at a bonded neighbour", "note": "This ordered crystal stands in for the alloy in chips, which is random.", "r²SCAN": 10.4, "PBEsol": 15.0}, {"member": "random direction 5, along [0.27 −0.77 1], 48° from pointing at a bonded neighbour", "note": "This ordered crystal stands in for the alloy in chips, which is random.", "r²SCAN": 11.4}, {"member": "random direction 6, along [1 1 0.17], 28° from pointing at a bonded neighbour", "note": "This ordered crystal stands in for the alloy in chips, which is random. At 39.1 eV the interstitial went so far that it ends nearer a periodic image of its vacancy than the vacancy itself. At 24.8 eV a site of Ge is filled only by an atom of Si that is 0.50 bonds from it, and could also be called empty, so the threshold for a vacancy may rest on our rule for an empty site.", "r²SCAN": 21.6}]}, {"quantity": "the threshold displacement energy for a vacancy and an interstitial, in eV", "methods_and_checks": ["Molecular dynamics in r²SCAN, in VASP, from rest, in cells of about 140 to 200 atoms. The damage may be among any of the crystal's elements, and not only the struck one. In tetrahedral semiconductors this method passed its check against measurements. It sets r²SCAN's least threshold for a vacancy and an interstitial, over 10 to 16 directions, against one study's least threshold for each atom, as measured by irradiation with electrons: Si in Si, 10.4 against 12.9 eV (−19%, Loferski and Rappaport, Phys. Rev. 111, 432 (1958)); Ge in Ge, 9.52 against 14.5 eV (−34%, Loferski and Rappaport, Phys. Rev. 111, 432 (1958)); C in diamond, 31.1 against 35 eV (−11%, Phys. Rev. B 14, 3690 (1976)); C in SiC (3C), 18 against 21 eV (−14%, Limoge, C. R. Physique 9, 370 (2008)); As in GaAs, 10.4 against 10 eV (+4%, Barry et al., IEEE Trans. Nucl. Sci. 37, 1726 (1990)); P in InP, 10.4 against 8 eV (+30%, Massarani and Bourgoin, Phys. Rev. B 34, 2470 (1986)); Ga in GaN, 23.7 against 19 eV (+25%, IEEE Trans. Nucl. Sci. (2002)). The median error is 19%, against a pass mark of 25%. Of the 13 pairs whose measured values differ by a factor of 1.5 or more, 11 are in the right order, against a mark of 80%, and the error in their log ratios is 32% of those ratios' size, against a mark of 50%. Our rule for an empty site was changed after InP's first results had been seen. That is 7 of the 14 atoms that were planned, and the rest were left out for their cost and their little use in chips. Indium in InP wasn't among them, as its two measurements disagree (3 to 4 eV, and 6.7), but our 10.4 eV is at least 55% over both, and with 6.7 the pairs' order would just miss its mark. Our damage may be among any element and has to last only a picosecond or less, whereas a measurement is put down to one element, and sees only defects that last far longer."], "members": [{"member": "about 3° off [1 0 0], 53° from pointing at a bonded neighbour", "note": "This ordered crystal stands in for the alloy in chips, which is random.", "r²SCAN": 18.0}, {"member": "about 3° off [1 1 1], 3° from pointing at a bonded neighbour", "note": "This ordered crystal stands in for the alloy in chips, which is random.", "r²SCAN": 15.0}, {"member": "about 3° off [−1 −1 −1], 68° from pointing at a bonded neighbour", "note": "This ordered crystal stands in for the alloy in chips, which is random.", "r²SCAN": 9.52}, {"member": "about 3° off [1 1 0], 38° from pointing at a bonded neighbour", "note": "This ordered crystal stands in for the alloy in chips, which is random.", "r²SCAN": 19.7}, {"member": "random direction 1, along [−1 1 0.2], 43° from pointing at a bonded neighbour", "note": "This ordered crystal stands in for the alloy in chips, which is random.", "r²SCAN": 11.4}, {"member": "random direction 2, along [−1 0.15 0.55], 46° from pointing at a bonded neighbour", "note": "The site that is emptied is one of Ge. This ordered crystal stands in for the alloy in chips, which is random. At 61.6 eV the interstitial went so far that it ends nearer a periodic image of its vacancy than the vacancy itself. The damage at 29.7 eV lies in a narrow window, since the next stronger kick that was tried, 35.7 eV, left none. ", "r²SCAN": 59.0}, {"member": "random direction 3, along [−1 −0.72 0.65], 11° from pointing at a bonded neighbour", "note": "This ordered crystal stands in for the alloy in chips, which is random.", "r²SCAN": 19.7}, {"member": "random direction 4, along [0.34 0.92 −1], 49° from pointing at a bonded neighbour", "note": "This ordered crystal stands in for the alloy in chips, which is random.", "r²SCAN": 10.4}, {"member": "random direction 5, along [0.27 −0.77 1], 48° from pointing at a bonded neighbour", "note": "This ordered crystal stands in for the alloy in chips, which is random.", "r²SCAN": 11.4}, {"member": "random direction 6, along [1 1 0.17], 28° from pointing at a bonded neighbour", "note": "This ordered crystal stands in for the alloy in chips, which is random. At 39.1 eV the interstitial went so far that it ends nearer a periodic image of its vacancy than the vacancy itself. At 24.8 eV a site of Ge is filled only by an atom of Si that is 0.50 bonds from it, and could also be called empty, so the threshold for a vacancy may rest on our rule for an empty site.", "r²SCAN": 37.4}]}, {"quantity": "the energy stored in the relaxed damage that the weakest damaging kick leaves, in eV", "methods_and_checks": ["Single points in VASP, without spin, on the damage that r²SCAN's molecular dynamics left, relaxed in r²SCAN. The members' damage may be of different kinds. These energies haven't been checked against measurements."], "members": [{"member": "about 3° off [1 0 0], 53° from pointing at a bonded neighbour", "note": "This ordered crystal stands in for the alloy in chips, which is random.", "r²SCAN": 7.78, "PBEsol": 6.41, "RPBE": 6.62, "HSE06": 8.07}, {"member": "about 3° off [1 1 1], 3° from pointing at a bonded neighbour", "note": "This ordered crystal stands in for the alloy in chips, which is random.", "r²SCAN": 6.92, "PBEsol": 5.37, "RPBE": 5.5, "HSE06": 7.13}, {"member": "about 3° off [−1 −1 −1], 68° from pointing at a bonded neighbour", "note": "This ordered crystal stands in for the alloy in chips, which is random.", "r²SCAN": 7.02, "PBEsol": 5.49, "RPBE": 5.64, "HSE06": 7.22}, {"member": "about 3° off [1 1 0], 38° from pointing at a bonded neighbour", "note": "This ordered crystal stands in for the alloy in chips, which is random.", "r²SCAN": 6.88, "PBEsol": 5.36, "RPBE": 5.48, "HSE06": 7.07}, {"member": "random direction 1, along [−1 1 0.2], 43° from pointing at a bonded neighbour", "note": "This ordered crystal stands in for the alloy in chips, which is random.", "r²SCAN": 7.02, "PBEsol": 5.49, "RPBE": 5.64, "HSE06": 7.22}, {"member": "random direction 2, along [−1 0.15 0.55], 46° from pointing at a bonded neighbour", "note": "This ordered crystal stands in for the alloy in chips, which is random. At 61.6 eV the interstitial went so far that it ends nearer a periodic image of its vacancy than the vacancy itself. The damage at 29.7 eV lies in a narrow window, since the next stronger kick that was tried, 35.7 eV, left none. ", "r²SCAN": 2.95, "PBEsol": 2.48, "RPBE": 2.59, "HSE06": 2.97}, {"member": "random direction 3, along [−1 −0.72 0.65], 11° from pointing at a bonded neighbour", "note": "This ordered crystal stands in for the alloy in chips, which is random.", "r²SCAN": 6.91, "PBEsol": 5.42, "RPBE": 5.56, "HSE06": 7.18}, {"member": "random direction 4, along [0.34 0.92 −1], 49° from pointing at a bonded neighbour", "note": "This ordered crystal stands in for the alloy in chips, which is random.", "r²SCAN": 7.02, "PBEsol": 5.49, "RPBE": 5.64, "HSE06": 7.22}, {"member": "random direction 5, along [0.27 −0.77 1], 48° from pointing at a bonded neighbour", "note": "This ordered crystal stands in for the alloy in chips, which is random.", "r²SCAN": 7.02, "PBEsol": 5.49, "RPBE": 5.64, "HSE06": 7.22}, {"member": "random direction 6, along [1 1 0.17], 28° from pointing at a bonded neighbour", "note": "This ordered crystal stands in for the alloy in chips, which is random. At 39.1 eV the interstitial went so far that it ends nearer a periodic image of its vacancy than the vacancy itself. At 24.8 eV a site of Ge is filled only by an atom of Si that is 0.50 bonds from it, and could also be called empty, so the threshold for a vacancy may rest on our rule for an empty site.", "r²SCAN": 2.96, "PBEsol": 2.5, "RPBE": 2.6, "HSE06": 2.97}], "agreement": {"margin": 0.2, "all methods": {"on_each_member's_sign": {"agree": 10, "disagree": 0}, "on_each_pair's_order": {"agree": 23, "disagree": 0, "too_close_to_tell": 22}}, "PBEsol against r²SCAN": {"on_each_member's_sign": {"agree": 10, "disagree": 0}, "on_each_pair's_order": {"agree": 23, "disagree": 0, "too_close_to_tell": 22}, "mean_difference": -1.3, "mean_absolute_difference_as_percent_of_the_mean_size": 20.8, "mean_absolute_difference_in_changes_between_members_as_percent_of_their_mean_size": 24.9}, "RPBE against r²SCAN": {"on_each_member's_sign": {"agree": 10, "disagree": 0}, "on_each_pair's_order": {"agree": 23, "disagree": 0, "too_close_to_tell": 22}, "mean_difference": -1.16, "mean_absolute_difference_as_percent_of_the_mean_size": 18.5, "mean_absolute_difference_in_changes_between_members_as_percent_of_their_mean_size": 24.7}, "HSE06 against r²SCAN": {"on_each_member's_sign": {"agree": 10, "disagree": 0}, "on_each_pair's_order": {"agree": 23, "disagree": 0, "too_close_to_tell": 22}, "mean_difference": 0.179, "mean_absolute_difference_as_percent_of_the_mean_size": 2.9, "mean_absolute_difference_in_changes_between_members_as_percent_of_their_mean_size": 6.0}}}]}